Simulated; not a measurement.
{"formula": "La(OH)3", "space_group": "P6_3/m", "property": "electronic permittivity and Born charges", "method": {"name": "HSE06 perturbation theory, with the ions held, on the structure from r²SCAN", "program": "dft", "known_error": "In our tests of HSE06 on 19 crystals without moments, the electronic permittivity was typically 2% from the measured one, and at worst 35% too low, but no tested crystal was molecular or hydrogen-bonded."}, "notes": ["The indices and the reflectance, at normal incidence, hold well below the gap and above the vibrations, and the polarisability is by Clausius and Mossotti's relation. A single permittivity is a mean over directions, and the single index and the reflectance follow from the mean electronic permittivity. The principal indices are listed lowest first, and the birefringence is their spread.", "Tensors have x along a and y in the plane of a and b, and a Born tensor is that of the atom at its site's listed position, with a row for each direction of the field.", "The structure's stability wasn't tested in HSE06.", "The remaining notes are on the crystal's structure and ground state.", "The gap in r²SCAN is typically 20 to 30% too narrow, by our tests."], "values": {"electronic_permittivity": 3.01, "refractive_index": 1.74, "principal_refractive_indices": [1.718, 1.718, 1.77], "birefringence": 0.052, "reflectance_below_the_gap": 0.072, "electronic_polarisability_Å3_per_formula_unit": 6.84, "electronic_permittivity_tensor": [[2.95, 0, 0], [0, 2.95, 0], [0, 0, 3.13]], "born_charges_e": [{"site": "La", "mean": 3.84, "tensor": [[3.69, -0.02, 0], [0.02, 3.69, 0], [0, 0, 4.13]]}, {"site": "O", "mean": -1.62, "tensor": [[-1.08, -0.05, 0], [-0.05, -1.96, 0], [0, 0, -1.82]]}, {"site": "H", "mean": 0.34, "tensor": [[0.2, -0.01, 0], [-0.03, 0.38, 0], [0, 0, 0.44]]}]}, "measured": ["Measured: refractive index 1.76 (at 589 nm).", "Measured: refractive index 1.76 (at 589 nm, only one index listed)."], "structure": {"cell": {"a": 6.552, "c": 3.841}, "sites": [["La", "2c", "1/3", "2/3", 0.25], ["O", "6h", 0.3913, 0.082, 0.25], ["H", "6h", 0.2762, 0.1324, 0.25]], "relaxed_in": "r²SCAN", "starting_structure": "a calculated one from the Materials Project"}, "ground_state": {"method": "r²SCAN", "program": "dft", "energy_above_hull_meV_per_atom": 0, "magnetic_order": "none"}, "run_times": {"this_property": ["HSE06 single point (14 atoms, 36 k-points): 8 s on 16 vCPUs (AMD EPYC).", "HSE06 DFPT permittivity and Born charges with their ground state (14 atoms, 36 k-points, further k-points of its own for the field's response): 34 s on 16 vCPUs (AMD EPYC).", "Together these used 11 vCPU-minutes."]}}